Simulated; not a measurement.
{"formula": "Ti3Fe2Ag", "space_group": "P4/mmm", "property": "relaxed structure and formation energy", "method": {"name": "r²SCAN", "program": "dft", "known_error": "On magnetic metals in our tests, it missed measured formation enthalpies by 0.08 eV per atom and volumes by 2% on average. Its competing phases and elements may have used any of our builds. Put on one zero, their energies agreed within 0.13 meV per atom in nine of ten, but about one magnetic run in fifty ended in another state."}, "notes": ["A learned potential took the relaxation's first steps, and DFT finished it. No distortion of lower symmetry was looked for, except any that an order of spins or orbitals brings, so the crystal may be unstable against one.", "The hull is built from a list of measured and predicted phases of these elements, in the same method. Most of those were relaxed by a learned potential and then loosely by DFT, which in a few left the potential's cell as it was.", "In our tests the cohesive energies of 22 transition metals missed by 0.4 eV per atom on average, and a compound carries its elements' errors in proportion.", "The states at the Fermi level are averaged over about 0.1 eV.", "A label such as Ti1 counts that element's sites, in the structure's order.", "The formation energy is relative to ω-Ti (lower in r²SCAN than its usual form), ferromagnetic bcc Fe and fcc Ag.", "Our list of phases has no other structure of this formula, so none was compared.", "r²SCAN puts the magnetic metals Cr, Fe and Co too low in energy beside many of their compounds, so one that has been made can seem unstable, most of all where that element is among its competing phases. In our tests, the formation energies of CoSb, Co₂P, Zr₂Co, HfCo₂, FeGe, FeSi and Cr₃Si lay about 0.1 to 0.2 eV per atom above measured ones, but those of Pt's alloys with Cr or Fe (CrPt₃, FePt, FePt₃ and Fe₃Pt) lay about as far below.", "r²SCAN can give a metal moments that are too large, or that the real one lacks, and can choose the wrong order."], "values": {"formation_energy_eV_per_atom": -0.12, "energy_above_hull_meV_per_atom": 51, "cohesive_energy_eV_per_atom": 4.5, "band_gap_eV": 0.0, "states_at_fermi_level_per_eV_per_atom": 0.59, "unenhanced_sommerfeld_coefficient_mJ_per_K2_per_mol_of_atoms": 1.38, "density_g_per_cm3": 6.84, "volume_Å3_per_atom": 14.7, "magnetic_order": "antiferromagnetic", "kind_of_order_is_decided_in_this_method": true, "net_moment_μB_per_formula_unit": 0.0, "dimensions_of_bonding": 3, "is_polar": false, "nearest_neighbours_Å": {"Ti–Fe": 2.54, "Ti–Ag": 2.9}, "neighbours": {"Ti1": "8 Fe at 2.62 Å and 6 Ti (2 at 2.93 and 4 at 3.00 Å)", "Ti2": "4 Fe at 2.54 Å, 4 Ag at 2.90 Å and 5 Ti (1 at 2.93 and 4 at 3.00 Å)", "Fe": "8 Ti (4 at 2.54 and 4 at 2.62 Å) and 5 Fe (4 at 3.00 and 1 at 3.07 Å)", "Ag": "8 Ti at 2.90 Å and 4 Ag at 3.00 Å"}, "shortest_distances_of_other_pairs_Å": {"Fe–Ag": 3.37}, "lowest_mixture_of_other_formulas": [{"formula": "TiFe", "space_group": "Pm-3m", "share_of_atoms": 0.667, "formation_energy_eV_per_atom": -0.228, "structure_is_from": "the Materials Project"}, {"formula": "TiAg", "space_group": "P4/nmm", "share_of_atoms": 0.333, "formation_energy_eV_per_atom": -0.054, "structure_is_from": "the Materials Project"}], "energy_above_that_mixture_meV_per_atom": 51}, "structure": {"cell": {"a": 2.998, "c": 9.814}, "sites": [["Ti", "1a", 0, 0, 0], ["Ti", "2g", 0, 0, 0.2981], ["Fe", "2h", 0.5, 0.5, 0.1562], ["Ag", "1d", 0.5, 0.5, 0.5]], "relaxed_in": "r²SCAN", "before_relaxation": {"source": "a guess, made by putting other elements into a known structure and scaling its cell", "space_group": "P4/mmm", "cell": {"a": 2.961, "c": 9.839}, "sites": [["Ti", "1a", 0, 0, 0], ["Ti", "2g", 0, 0, 0.2916], ["Fe", "2h", 0.5, 0.5, 0.1555], ["Ag", "1d", 0.5, 0.5, 0.5]]}}, "run_times": {"relaxation_and_ground_state": ["The learned potential PET-OMat, first guess at the structure, which DFT may not use (6 atoms): 8 s on 4 vCPUs (AMD EPYC).", "r²SCAN single point, 3 runs (6 atoms, spin-polarised): from 16 s (128 k-points) to 40 s (512 k-points, light settings) on 4 vCPUs (AMD EPYC), summing to 93 s.", "r²SCAN relaxation, 3 runs (spin-polarised): from 11 s (6 atoms, 486 k-points, 6 steps) to 38 s (12 atoms, 256 k-points, 8 steps) on 16 vCPUs (AMD EPYC), summing to 84 s.", "r²SCAN relaxation (6 atoms, 486 k-points, 6 steps): 21 s on 4 vCPUs (AMD EPYC).", "r²SCAN single point, 17 runs: from 9 s (6 atoms, 486 k-points, light settings) to 54 s (12 atoms, 243 k-points, spin-polarised, light settings) on 4 vCPUs (AMD EPYC), summing to 6.3 min.", "r²SCAN single point, 8 runs (12 atoms, spin-polarised): from 7 s (243 k-points, light settings) to 21 s (256 k-points, light settings) on 16 vCPUs (AMD EPYC), summing to 2.1 min.", "r²SCAN single point with band energies (12 atoms, 576 k-points, bands at 147 k-points, spin-polarised): 25 s on 16 vCPUs (AMD EPYC).", "Together these used 96 vCPU-minutes."]}}